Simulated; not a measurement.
{"formula": "Ca2Rh2Bi", "space_group": "C2/c", "property": "plasma frequency and Fermi velocity", "method": {"name": "r²SCAN", "program": "The DFT code and BoltzTraP2 26.3.1", "known_error": "In our tests on 28 metals, its plasma frequencies missed the measured ones by 13% in the median and were mostly too high, most of all in the magnets Fe and FeSn, at 1.7 and 2.6 times the measured."}, "notes": ["BoltzTraP2 interpolated the bands from 5612 irreducible k-points. The sums over the Fermi surface are at 300 K, without spin–orbit coupling. The plasma frequency is Drude's, unscreened. All electrons are taken to have one mean free path λ, which isn't calculated. Correlations that make electrons heavier are left out."], "structure": {"cell": {"a": 10.096, "b": 5.695, "c": 8.125, "beta": 103.6}, "sites": [["Ca", "8f", 0.148, 0.1505, 0.1483], ["Rh", "8f", 0.1383, 0.3586, 0.4993], ["Bi", "4e", 0, 0.6424, 0.25]], "relaxed_in": "r²SCAN", "starting_structure": "a calculated one from the Alexandria database"}, "values": {"plasma_frequency_eV": 2.48, "rms_fermi_velocity_1e5_m_per_s": 4.32, "resistivity_times_mean_free_path_1e-16_ohm_m2": 37.8, "lowest_plasma_frequency_eV": 1.76, "highest_plasma_frequency_eV": 3.29, "resistivity_times_mean_free_path_along_best_axis_1e-16_ohm_m2": 24.4, "resistivity_times_mean_free_path_along_worst_axis_1e-16_ohm_m2": 60.4}, "ground_state": {"method": "r²SCAN", "program": "dft", "energy_above_hull_meV_per_atom": 65, "magnetic_order": "none"}, "notes_on_the_results": {"notes": ["The plasma frequency is 3.29 eV at 20° from c, 2.12 at 20° from the normal to the bc plane and 1.76 along b, with a root mean square of 2.48. On their own k-mesh, these sums have 0.29 states per eV and atom at the Fermi level.", "The resistivity times λ is 24.4 × 10⁻¹⁶ Ω m² at 21° from c, 46.0 at 9° from [101] and 60.4 along b, with a harmonic mean of 37.8."]}, "run_times": {"this_property": ["r²SCAN single point with band energies, 13 runs (10 atoms, 200 k-points): from 13 s (bands at 93 k-points) to 45 s (bands at 1,403 k-points) on 16 vCPUs (AMD EPYC), summing to 6.8 min.", "BoltzTraP2, band interpolation and Boltzmann transport, 4 runs (10 atoms): from 4 s (6 bands, 93 irreducible k-points) to 27 s (6 bands, 1,944 irreducible k-points) on 4 vCPUs (AMD EPYC), summing to 42 s.", "BoltzTraP2, band interpolation and Boltzmann transport (10 atoms, 6 bands, 5,612 irreducible k-points): 79 s on 32 vCPUs (AMD EPYC).", "Together these used 2.6 vCPU-hours."]}}